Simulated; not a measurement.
{"formula": "La2Ag2Ti3O10", "space_group": "I4/mmm", "property": "quasiparticle band gap", "method": {"name": "G₀W₀ from r²SCAN with the DFT code's correction for the incomplete basis and the self-energy's off-diagonal terms, without phonons or spin–orbit coupling, but for the values that name the coupling", "program": "The DFT code, with the basis correction and the off-diagonal terms from", "known_error": "In our tests on 28 compounds of Ti, V or Cr, G₀W₀ from r²SCAN with the basis correction and the self-energy's diagonal alone missed 9 measured band gaps by 0.3 eV on average (by 6% in the median) and by 0.9 at worst, and was too wide in 7 and too narrow in 2. It lay from 0.27 eV below to 2.61 eV above the 19 measured optical gaps, which excitons can lower, and differed from them by 32% in the median. Spin–orbit coupling was included in 24 of those tests."}, "notes": ["For the gap with spin–orbit coupling, each band edge is moved as the coupling moves it in r²SCAN.", "Excitons absorb light below this gap: by some tens of meV in a covalent semiconductor, by up to several tenths of an eV in an oxide, and by 1 to 4 eV where molecular ions or separate groups, such as NO₂⁻ or VO₄³⁻, hold them.", "Coordinates of k are in the reciprocal axes of the conventional cell."], "structure": {"cell": {"a": 3.837, "c": 28.823}, "sites": [["Ag", "4e", 0, 0, 0.2869], ["La", "4e", 0, 0, 0.4253], ["Ti", "2a", 0, 0, 0], ["Ti", "4e", 0, 0, 0.1474], ["O", "4c", 0, 0.5, 0], ["O", "4e", 0, 0, 0.067], ["O", "4e", 0, 0, 0.2081], ["O", "8g", 0, 0.5, 0.1322]], "relaxed_in": "r²SCAN", "starting_structure": "a measured one from the Crystallography Open Database"}, "values": {"band_gap_eV": 3.73, "gap_type": "indirect", "valence_top_at": "zone-boundary point k = (0.5, 0, 0.5)", "conduction_bottom_at": "Γ", "least_direct_gap_eV": 3.93, "least_direct_gap_at": "zone-boundary point k = (0, 0, 1)", "numerical_error_eV": 0.25, "quasiparticle_weight_at_valence_top": 0.75, "quasiparticle_weight_at_conduction_bottom": 0.76, "gap_between_the_same_states_in_r²SCAN_eV": 2.24, "gap_between_the_same_states_with_bare_exchange_eV": 14.7, "band_gap_with_spin_orbit_eV": 3.69, "least_direct_gap_with_spin_orbit_eV": 3.84}, "ground_state": {"method": "r²SCAN", "program": "dft", "energy_above_hull_meV_per_atom": 38, "band_gap_eV": 2.17, "magnetic_order": "none"}, "notes_on_the_results": {"notes": ["In r²SCAN, G₀W₀'s two edge states lie 0.07 eV farther apart than r²SCAN's own band edges.", "On 72 k-points, with the screening and the empty bands cut off at 100 eV, G₀W₀'s gap is an unconverged 3.81 eV between the two states that form the edges with the basis correction, but before the bands mix. Extrapolating the mesh, from 25 and 72 points, changes that by 0.00 eV. The DFT code's own correction for the incomplete basis, taken from two further runs on that finer mesh, one without it and one with it and with the program's own choice of bands and screening cutoff, changes it by −0.01 eV. The self-energy's off-diagonal terms, which let the bands mix, are from one more run on that mesh, with more bands, and change the gap by −0.08 eV. The numerical error is about ±0.25 eV, mostly from the basis. The basis's share of that error isn't measured for this crystal, but is taken as 40% of the correction, and at least 0.25 eV. That of the mixing is taken as 1% of the gap.", "r²SCAN can mix the empty f levels of La with the d levels, which the off-diagonal terms can undo.", "The weights Z, the gaps between the same states and any remark on the bands' order are for the states before they mix.", "The compact d and f levels of Ag, La and Ti converge very slowly with the basis in GW, so where they form a band edge, the gap rests on the DFT code's correction for that basis, and may be off by a few tenths of an eV. Its accuracy isn't established for Ti, where the error may be larger.", "The quasiparticle equation is linearised, but for the off-diagonal terms' effect, which is the difference between its roots with and without them. The weights Z are from the runs without the basis correction.", "The DFT code gives the quasiparticle levels and their correction for the basis, and our own scripts extrapolate them in k-points and interpolate them onto a denser mesh of k-points."]}, "run_times": {"this_property": ["G₀W₀@r²SCAN quasiparticle energies with their ground state, 2 runs (17 atoms, 560 bands, 100 eV screening cutoff): 18 s (9 k-points) and 46 s (25 k-points) on 4 vCPUs (AMD EPYC).", "G₀W₀@r²SCAN quasiparticle energies with their ground state (17 atoms, 72 k-points, 560 bands, 100 eV screening cutoff): 36 s on 16 vCPUs (AMD EPYC).", "r²SCAN single point with band energies, 2 runs (17 atoms, 49 k-points): 9 s (bands at 7 k-points) and 13 s (bands at 8 k-points) on 4 vCPUs (AMD EPYC).", "G₀W₀@r²SCAN quasiparticle energies without the basis correction, with their ground state (17 atoms, 72 k-points, 560 bands, 100 eV screening cutoff): 6.0 min on 4 vCPUs (Intel Xeon).", "G₀W₀@r²SCAN quasiparticle energies with the basis correction, with their ground state (17 atoms, 72 k-points, 419 bands, 100 eV screening cutoff): 6.8 min on 4 vCPUs (Intel Xeon).", "G₀W₀@r²SCAN quasiparticle energies with the basis correction and off-diagonal terms, with their ground state (17 atoms, 72 k-points, 510 bands, 100 eV screening cutoff): 14 min on 4 vCPUs (Intel Xeon).", "r²SCAN+SOC single point with band energies (17 atoms, 49 k-points, with a search for the band edges over many further k-points): 23 s on 16 vCPUs (AMD EPYC).", "Together these used 2.1 vCPU-hours."]}}